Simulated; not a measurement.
{"formula": "Li4AlRuO6", "space_group": "C2", "property": "altermagnetism and spin splitting", "method": {"name": "r²SCAN", "program": "dft", "known_error": "Its classing of a given order agreed with a second analysis for all 137 antiferromagnets in our tests, so it is as sure as the calculated order and structure."}, "notes": ["These values belong to the calculated collinear order, which may well not be the real one, and another order would have others.", "The remaining notes are on the crystal's structure and ground state.", "A non-collinear magnetic order, of which none was calculated, may be lower.", "r²SCAN can choose the wrong magnetic order, or give one to a crystal that really has none."], "caution": "The crystal's structure or ground state is in some doubt; see the notes after the results.", "values": {"is_altermagnet": false, "largest_spin_moment_within_a_sphere_μB": 1.59}, "structure": {"cell": {"a": 4.993, "b": 8.633, "c": 5.037, "beta": 109.57}, "sites": [["Li", "2a", 0, 0, 0], ["Li", "2a", 0, 0.3192, 0], ["Li", "2a", 0, 0.6604, 0], ["Li", "2b", 0, 0.1593, 0.5], ["Al", "2b", 0, 0.8263, 0.5], ["Ru", "2b", 0, 0.4921, 0.5], ["O", "4c", 0.2204, 0.663, 0.7285], ["O", "4c", 0.2411, 0.8358, 0.2749], ["O", "4c", 0.2493, 0.98, 0.7255]], "relaxed_in": "r²SCAN", "starting_structure": "a calculated one from the Open Quantum Materials Database"}, "ground_state": {"method": "r²SCAN", "program": "dft", "energy_above_hull_meV_per_atom": 0, "magnetic_order": "antiferromagnetic"}, "notes_on_the_results": {"notes": ["In the calculated order, spins are opposed in 2/3 of the Ru–Ru pairs at 4.99 Å and in none at 5.04 Å. The real crystal's pattern can be another.", "It isn't an altermagnet, since a translation takes one spin's atoms to the other's, which makes the two spins' bands the same at every k-point. None of the orders that were searched is one.", "The remaining notes are on the crystal's structure and ground state.", "Without a U, the gap in r²SCAN of a compound with moments on an open d shell can be several times too narrow.", "The ground state leaves out spin–orbit coupling, which is strong on Ru, and can change or remove the moments, and with them the order and any gap."]}}